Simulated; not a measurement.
{"formula": "SrIrGa4", "space_group": "Cmcm", "property": "electric field gradients and quadrupole couplings", "method": {"name": "r²SCAN", "program": "dft", "known_error": "These runs use's own PAW data, which differ from the ground state's."}, "notes": ["The gradients are for atoms at rest. Vzz is the tensor's principal value of largest size. A coupling is the size of eQVzz/h, for the isotope's tabulated quadrupole moment Q (Stone, IAEA, INDC(NDS)-0833, 2021). A site's number counts its element's sites in the structure's order.", "Spin–orbit coupling is left out, which can move the gradients at and beside Ir. In our tests it moved some heavy elements' by next to nothing, and Bi's in Bi₂Se₃ by over half."], "caution": "Some of these results are doubtful; see the notes after them.", "values": {"sites": {"Sr": {"Vzz_1e21_V_per_m2": 3.94, "asymmetry": 0.01, "isotope": "87Sr", "quadrupole_coupling_size_MHz": 29.0, "highest_NQR_line_MHz": 4.84}, "Ir": {"Vzz_1e21_V_per_m2": 8.75, "asymmetry": 0.46, "Vzz_axis": "along c", "isotope": "191Ir", "quadrupole_coupling_size_MHz": 173, "highest_NQR_line_MHz": 89.3}, "Ga1": {"Vzz_1e21_V_per_m2": -4.56, "asymmetry": 0.94, "isotope": "69Ga", "quadrupole_coupling_size_MHz": 18.8, "highest_NQR_line_MHz": 10.7}, "Ga2": {"Vzz_1e21_V_per_m2": -13.2, "asymmetry": 0.19, "isotope": "69Ga", "quadrupole_coupling_size_MHz": 54.5, "highest_NQR_line_MHz": 27.4}, "Ga3": {"Vzz_1e21_V_per_m2": 7.97, "asymmetry": 0.35, "isotope": "69Ga", "quadrupole_coupling_size_MHz": 32.9, "highest_NQR_line_MHz": 16.8}}}, "structure": {"cell": {"a": 4.269, "b": 16.241, "c": 6.748}, "sites": [["Sr", "4c", 0, 0.3796, 0.25], ["Ir", "4c", 0, 0.7207, 0.25], ["Ga", "4a", 0, 0, 0], ["Ga", "4c", 0, 0.5695, 0.25], ["Ga", "8f", 0, 0.1874, 0.0523]], "relaxed_in": "r²SCAN", "starting_structure": "a calculated one from the Alexandria database"}, "ground_state": {"method": "r²SCAN", "program": "dft", "energy_above_hull_meV_per_atom": 83, "magnetic_order": "none"}, "notes_on_the_results": {"notes": ["By Löwdin's projections in the DFT code, Ir's d orbitals hold 8.13 electrons, and dxy + dx²−y² − (dxz + dyz)/2 − dz² is −0.02, with z along the axis of Vzz. These counts move charge from anions to cations, so they compare only between sites with like neighbours, and to about 0.03 electron. A positive imbalance makes Vzz more positive, but uneven p orbitals, which aren't counted, often outweigh it.", "The gradient at Ir is less sure than the known error says.", "At Sr, Ga1, Ga2 and Ga3, a coarser mesh of k-points may change the gradient by up to a quarter, or by 0.04 × 10²¹ V/m² where it is small.", "Where the asymmetry is near 1, Vzz's sign and axis say little.", "The remaining notes are on the crystal's structure and ground state.", "Another structure of this formula, one built by analogy with a form of SrIrIn₄, in space group Pmma, lies 45 meV per atom below the crystal."]}, "run_times": {"this_property": ["r²SCAN single point with electric field gradients (12 atoms, 864 k-points): 66 s on 4 vCPUs (Intel Xeon).", "r²SCAN single point with electric field gradients on a coarser k-mesh as a check (12 atoms, 360 k-points): 34 s on 4 vCPUs (Intel Xeon).", "r²SCAN single point (12 atoms, 360 k-points): 80 s on 4 vCPUs (Intel Xeon).", "Together these used 12 vCPU-minutes."]}}